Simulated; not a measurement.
{"formula": "Sc2Co3Si4", "space_group": "Cmce", "property": "orbital make-up of the electronic states", "method": {"name": "r²SCAN, with Löwdin's projections of the states", "program": "our DFT code", "known_error": "In our tests on 61 crystals, our DFT code and VASP agreed within 0.05 eV on a centre and 1 point on a share nine times in ten, but another choice of orbitals often changes a share by 10 to 60% of itself, and typically moves a centre by 0.1 eV, or by 0.3 for an early metal's d and 0.7 for a metal's p."}, "notes": ["Our DFT code projects the states on free atoms' orbitals, made orthogonal by Löwdin's method, and our own script averages over energy, so counts and shares are approximate.", "A shell's centre is the mean energy of the middle 80% of its filled states, over all its element's atoms, and its marks are the means around their 10% and 90% points. Its count includes its share of the bonds, so a formally empty shell has one too.", "Energies are from the Fermi level, and states are counted down to −12 eV, or −17 for Sc 3d and Si 3p. A shell may have gaps between its marks, so its centre is a mean and needn't be a level. Weight in a distant band can pull a mark far out, and the centre too.", "Densities of states are of both spins, and are converged to about 5%, except beside narrow peaks and in dips. Those at the Fermi level are averaged over about 0.1 eV, so beside a steep edge they take in its tail.", "The rest of the states lies in shells that aren't named, such as most elements' outer s, or in no orbital, as between the atoms. Most metals' empty p shells aren't projected on, so their neighbours' counts and shares take in part of that weight.", "The d shell of Sc is wide enough to take in part of the neighbours' states, so its weight in the filled states and at the Fermi level can be too high.", "The remaining notes are on the crystal's structure and ground state.", "r²SCAN puts the magnetic metals Cr, Fe and Co too low in energy beside many of their compounds, so one that has been made can seem unstable, most of all where that element is among its competing phases."], "structure": {"cell": {"a": 5.165, "b": 13.651, "c": 6.73}, "sites": [["Sc", "8f", 0, 0.1077, 0.3995], ["Co", "4a", 0, 0, 0], ["Co", "8e", 0.25, 0.267, 0.25], ["Si", "8e", 0.25, 0.4351, 0.25], ["Si", "8f", 0, 0.1798, 0.0188]], "relaxed_in": "r²SCAN", "starting_structure": "a calculated one from the Alexandria database"}, "values": {"filled_shells": {"Sc 3d": {"electrons_per_atom": 2.0, "centre_eV": -2.4, "lower_mark_eV": -6.8, "upper_mark_eV": -0.4}, "Co 3d": {"electrons_per_atom": 8.0, "centre_eV": -1.95, "lower_mark_eV": -3.9, "upper_mark_eV": -0.6}, "Si 3p": {"electrons_per_atom": 3.0, "centre_eV": -3.98, "lower_mark_eV": -8.1, "upper_mark_eV": -1.1}}, "states_at_the_fermi_level_per_eV_per_atom": 0.47, "mean_states_per_eV_per_atom_in_ranges_from_the_fermi_level": {"−1.5 to 0 eV": 0.89, "−0.3 to 0 eV": 0.59, "0 to 0.3 eV": 0.39, "0 to 1.5 eV": 0.43}, "shares_at_the_fermi_level_percent": {"Co 3d": 51, "Sc 3d": 22, "Si 3p": 20, "the rest": 8}, "states_at_the_fermi_level_per_eV_per_atom_of_its_element": {"Sc 3d": 0.47, "Co 3d": 0.72, "Si 3p": 0.21}}, "ground_state": {"method": "r²SCAN", "program": "our DFT code", "energy_above_hull_meV_per_atom": 44, "magnetic_order": "none"}, "notes_on_the_results": {"notes": ["Within 1.5 eV of the Fermi level the density of states, per eV and atom and averaged over about 0.1 eV, is highest (1.47) at the lower end of that range. Within 1.5 eV of the Fermi level it is lowest (0.35) at +0.20 eV."]}, "run_times": {"this_property": ["Our DFT code, r²SCAN single point with density of states (18 atoms, 384 k-points, 1,960-point k-mesh for the density of states): 60 s on 16 vCPUs (AMD EPYC)."]}}